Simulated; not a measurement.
{"formula": "FeNiPt2", "space_group": "P4/mmm", "property": "optical response and colour of a metal", "method": {"name": "r²SCAN", "program": "dft", "known_error": "In our tests on 21 metals, its reflectance near 633 nm missed the measured one by 4 percentage points in the median, but by 19 to 28 in copper, TiN and AuAl₂, and in an earlier test by 38 in VN."}, "notes": ["The spectrum is that of independent particles, without local fields or spin–orbit coupling. The free electrons' damping isn't calculated, but taken as 0.1 eV. The transitions between bands are smeared by 0.1 eV, and their lifetimes, which would smooth peaks and dips, are left out.", "A reflectance is a flat surface's at normal incidence, and the colour is that of its mirror reflection in daylight. They and ε are means over polarisations. The film is free-standing and has that mean ε, and the sunlight is AM1.5G. The sphere is far smaller than the wavelength, and a value for a range is a mean over photon energy. The dip is the lowest clear local minimum from 390 to 750 nm, and its place is only rough.", "These are the figures of the magnetic order that is given, and can change much with that order. The plasma energy and colour can be far off if the moments are false.", "The lowest plasmon is taken as the first energy at which ε₁ rises through zero with an ε₂ under 2, or under 5 if that zero is sharp. The strongest peak of energy loss can lie far higher. Over 8 eV ε₁ often grazes zero, so the plasmon can be many eV wide, and another zero could have counted. Its energy hasn't been tested against measurement.", "The remaining notes are on the crystal's structure and ground state.", "A crystal with this formula and space group has been made, but this one began from another, predicted structure, and needn't have the same arrangement of atoms.", "r²SCAN puts the magnetic metals Cr, Fe and Co too low in energy beside many of their compounds, so one that has been made can seem unstable, most of all where that element is among its competing phases.", "r²SCAN can give a metal moments that are too large, or that the real one lacks, and can choose the wrong order."], "caution": "The crystal's structure or ground state is in some doubt; see the notes after the results.", "structure": {"cell": {"a": 2.715, "c": 7.335}, "sites": [["Fe", "1a", 0, 0, 0], ["Ni", "1b", 0, 0, 0.5], ["Pt", "2h", 0.5, 0.5, 0.2532]], "relaxed_in": "r²SCAN", "starting_structure": "a calculated one from the Alexandria database"}, "values": {"unscreened_plasma_energy_of_free_electrons_eV": 6.64, "least_unscreened_plasma_energy_over_polarisations_eV": 5.56, "polarisation_of_plasmon_and_onset": "across c", "lowest_plasmon_eV": 22.54, "interband_onset_eV": null, "reflectance_percent": {"450 nm": 70, "550 nm": 63, "633 nm": 63, "650 nm": 63}, "permittivity_at_633_nm": {"ε1": -4.8, "ε2": 29}, "dip_in_reflectance": {"wavelength_nm": 640, "reflectance_percent": 63}, "interband_ε2": {"0.5 eV": 48, "0.75 eV": 39, "1 eV": 30, "1.25 eV": 28, "1.5 eV": 29, "2 eV": 28, "3 eV": 13, "5 eV": 5.8}, "plasmonic_quality_−ε1/ε2_at_633_nm": 0.17, "colour_CIELAB": {"L*": 84, "a*": 1, "b*": -4, "C*": 4}, "sunlight_absorbed_by_an_opaque_piece_percent": 32, "daylight_through_a_10_nm_film_percent": 15, "width_of_hyperbolic_range_eV": 0.0, "absorption_of_a_small_sphere_in_water_um2_per_um3": {"400 to 700 nm": 11, "700 to 1350 nm": 4.2}, "mean_interband_ε2_from_800_to_2500_nm": 34}, "ground_state": {"method": "r²SCAN", "program": "dft", "energy_above_hull_meV_per_atom": 71, "magnetic_order": "ferromagnetic"}, "notes_on_the_results": {"notes": ["The free electrons' plasma energy is 6.64 eV (7.1 across c and 5.6 along c). The plasmon is given for light polarised across c, where the crystal conducts best. That polarisation's ε₁ first rises through zero at 7.66 eV, but with an ε₂ of 3.6 that is too damped to count as a plasmon. With such a loss a zero counts only if its width is under a fifth of its energy, and this one's width is 5.09 eV. The lowest zero that is sharp, or has little loss, is the plasmon at 22.54 eV.", "For light polarised across c, the ε₂ of the transitions between bands is already over 1 at 0.3 eV, the lowest energy that is looked at, so no onset is given. A clear window, in which it stays under 1 just above the plasmon, is looked for only where the plasmon lies under 5 eV.", "The absorption of a small sphere of it in water has no strong, clear peak between 0.5 and 5 eV, but rises to 89 μm² per μm³ by 5 eV. The sphere's plasmon needs ε₁ near −3.5 and a small ε₂.", "From 7.18 eV to 7.65 eV, ε₁ is negative for one polarisation and positive for another, and that is the widest of several such stretches. But to count as hyperbolic it has to be larger in size than ε₂ in both, and no such range is 0.05 eV wide. Within that stretch it comes nearest at 7.41 eV, where ε is −0.33 + 3.6i across c and 0.33 + 3.5i along c.", "The remaining notes are on the crystal's structure and ground state.", "The crystal lies 71 meV per atom above another structure of this formula, one from the Materials Project in space group P4/mmm too but with its atoms arranged differently."]}, "run_times": {"this_property": ["r²SCAN single point with independent-particle optics (4 atoms, 4,608 k-points, 78 bands, k·p interpolation between the k-points, spin-polarised): 7.3 min on 4 vCPUs (Intel Xeon)."]}}